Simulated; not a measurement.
{"formula": "Na2O2", "space_group": "P-62m", "property": "relaxed structure and ground state", "method": {"name": "r²SCAN0", "program": "dft", "in_general": "The crystal is relaxed with density functional theory in a plane-wave PAW code, using r²SCAN0, a hybrid of r²SCAN with a quarter of exact exchange, with spin. DFT starts from a learned potential's guess (PET-MAD or PET-OMat) where that lies near the starting structure, and from the starting structure too where the guess goes far. A few collinear magnetic orders are tried wherever a moment survives, and the relaxation keeps the starting symmetry unless such an order lowers it. All this is at 0 K, for perfectly ordered crystals, without zero-point energy, spin–orbit coupling, a Hubbard U or long-range dispersion forces. Here r²SCAN relaxes each crystal first and searches its magnetic orders. r²SCAN0 then relaxes it again on a coarser k-mesh, and its energy is corrected to the usual mesh by the change that r²SCAN shows between the two. In HSE06, where we tested it, that leaves an error of about 2 meV per atom in an insulator, and up to 20 in a metal. Where both functionals give a crystal no moments and a gap of over 0.15 eV, and r²SCAN shows that the coarser mesh displaces its structure, that is corrected in the same way."}, "notes": ["Its formula, as written here, counts as 2 formula units."], "structure": {"cell": {"a": 6.106, "c": 4.407}, "sites": [["Na", "3f", 0.2983, 0, 0], ["Na", "3g", 0.6325, 0, 0.5], ["O", "2e", 0, 0, 0.3317], ["O", "4h", "1/3", "2/3", 0.1702]], "relaxed_in": "r²SCAN0", "starting_structure": "a measured one from the Crystallography Open Database", "before_relaxation": {"space_group": "P-62m", "cell": {"a": 6.22, "c": 4.47}, "sites": [["Na", "3f", 0.276, 0, 0], ["Na", "3g", 0.634, 0, 0.5], ["O", "2e", 0, 0, 0.333], ["O", "4h", "1/3", "2/3", 0.167]]}}, "values": {"volume_Å3_per_atom": 11.86, "density_g_per_cm3": 2.73, "formation_energy_eV_per_atom": -1.17, "band_gap_eV": 5.21, "least_direct_gap_eV": 5.67, "magnetic_order": "none"}, "measured": ["Measured at an unlisted temperature: a = 6.220 Å and c = 4.470 Å (Tallman et al., Journal of the American Chemical Society 79, 2979, 1957; COD 4124685). The relaxed volume is 5.0% smaller. In the measured cell, the relaxed fractional coordinates put every atom within 0.14 Å of its measured place."], "notes_on_the_results": {"notes": ["Relaxed Na₂O₂ (its formula unit is taken as NaO): space group P-62m, 12 atoms in the primitive cell, 11.86 Å³ per atom, 2.73 g/cm³", "Neighbours: Na1 has 6 O (4 at 2.28 and 2 at 2.34 Å). Na2 has 6 O (2 at 2.36 and 4 at 2.42 Å). O1 has 1 O at 1.48 Å and 6 Na (3 at 2.34 and 3 at 2.36 Å). O2 has 1 O at 1.50 Å and 6 Na (3 at 2.28 and 3 at 2.42 Å). The shortest Na–Na distance is 3.00 Å.", "DFT ends in this structure both from the starting structure and from a learned potential's guess. Those two relaxations were in r²SCAN, from whose result r²SCAN0 went on.", "Formation energy: −1.170 eV per atom, from bcc Na (space group Im-3m) and O₂ molecules.", "Magnetism: no moments.", "r²SCAN had relaxed the crystal to 12.13 Å³ per atom.", "Band gap (r²SCAN0): 5.21 eV, indirect, from Γ to A. The least direct gap is 5.67 eV, at A. On this structure r²SCAN's gap is 2.68 eV, and its least direct gap is 3.13 eV."]}, "run_times": {"this_calculation": ["r²SCAN single point, 5 runs (12 atoms): from 4 s (45 k-points) to 10 s (80 k-points, spin-polarised) on 4 vCPUs, summing to 39 s.", "r²SCAN relaxation, 2 runs (12 atoms, 80 k-points): 6 s (5 steps) and 13 s (7 steps) on 4 vCPUs.", "r²SCAN0 relaxation (12 atoms, 45 k-points, 5 steps): 15 s on 16 vCPUs (AMD EPYC).", "r²SCAN single point with band energies, 2 runs (12 atoms, 80 k-points): 5 s (bands at 6 k-points) and 9 s (bands at 69 k-points) on 4 vCPUs (Intel Xeon).", "r²SCAN0 single point with band energies (12 atoms, 80 k-points, bands at 1 k-point): 12 s on 16 vCPUs (AMD EPYC).", "Together these used 12 vCPU-minutes."]}}